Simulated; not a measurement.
{"formula": "Ti9O17", "space_group": "P-1", "property": "effective masses", "method": {"name": "r²SCAN+U without spin–orbit coupling or phonons, as the bare bands' conductivity masses, averaged over each edge's carriers at 300 K", "program": "The DFT code and BoltzTraP2 26.3.1"}, "notes": ["A carrier's mass is the harmonic mean over directions.", "The distance to the next band is the least at one k-point, among the states within 0.1 eV of the edge.", "The moments are held in their order, which a real crystal may have lost at 300 K. Another order, even of nearly the same energy, can halve or double a heavy mass.", "Values are capped at 50 mₑ. A heavier mass is only rough, and the interpolation's noise can make it far too light.", "These masses can depend strongly on the U, and with the same U two codes differed by a quarter in one of our tests. Real carriers in such a crystal may hop as small polarons, which are left out.", "Coordinates of k are in the reciprocal axes of the conventional cell.", "The remaining notes are on the crystal's structure and ground state.", "r²SCAN+U can choose the wrong magnetic order, or give one to a crystal that really has none.", "A U can give moments to a compound with one d electron that really has none, as it does the metal SrVO₃, and VO₂, whose ions really pair."], "caution": "Some of these results are doubtful; see the notes after them.", "values": {"electron_mass_mₑ": 2.9, "electron_masses_by_direction_mₑ": {"at 3° from b": 1.3, "at 4° from the normal to the bc plane": 4.0, "normal to the ab plane": 39}, "electron_density_of_states_mass_mₑ": 4.1, "effective_density_of_conduction_states_at_300_K_per_cm3": 2.1e+20, "conduction_bottom_at": "zone-boundary point k = (0.5, 0, 0)", "distance_to_the_next_conduction_band_of_its_spin_eV": 0.0, "hole_mass_mₑ": "over 50", "hole_masses_by_direction_mₑ": {"at 15° from the normal to the bc plane": 23, "at 15° from b": "over 50", "at 4° from the normal to the ab plane": "over 50"}, "hole_density_of_states_mass_mₑ": 16, "effective_density_of_valence_states_at_300_K_per_cm3": 1.6e+21, "valence_top_at": "zone-boundary point k = (0, 0.5, 0)", "distance_to_the_next_valence_band_of_its_spin_eV": 0.03}, "structure": {"cell": {"a": 5.552, "b": 7.138, "c": 14.78, "alpha": 96.51, "beta": 90.69, "gamma": 108.36}, "sites": [["Ti", "1a", 0, 0, 0], ["Ti", "1c", 0, 0.5, 0], ["Ti", "2i", 0.1577, 0.3993, 0.775], ["Ti", "2i", 0.1651, 0.902, 0.7737], ["Ti", "2i", 0.252, 0.4092, 0.3386], ["Ti", "2i", 0.2609, 0.9103, 0.3436], ["Ti", "2i", 0.2964, 0.3107, 0.5418], ["Ti", "2i", 0.3032, 0.8103, 0.5451], ["Ti", "2i", 0.4193, 0.8026, 0.1174], ["Ti", "2i", 0.4274, 0.3, 0.1101], ["O", "2i", 0.0384, 0.8224, 0.4543], ["O", "2i", 0.0415, 0.1144, 0.7281], ["O", "2i", 0.0503, 0.6303, 0.1252], ["O", "2i", 0.0944, 0.7578, 0.6432], ["O", "2i", 0.1294, 0.2881, 0.0367], ["O", "2i", 0.1413, 0.6156, 0.3065], ["O", "2i", 0.1985, 0.263, 0.2241], ["O", "2i", 0.211, 0.0277, 0.8933], ["O", "2i", 0.2851, 0.686, 0.805], ["O", "2i", 0.2948, 0.0157, 0.0788], ["O", "2i", 0.2924, 0.5317, 0.4772], ["O", "2i", 0.3481, 0.1882, 0.4051], ["O", "2i", 0.351, 0.6624, 0.987], ["O", "2i", 0.384, 0.449, 0.658], ["O", "2i", 0.4664, 0.1132, 0.5694], ["O", "2i", 0.4576, 0.413, 0.8439], ["O", "2i", 0.4886, 0.9487, 0.2495]], "relaxed_in": "r²SCAN+U (U = 1.4 eV on Ti)", "starting_structure": "a measured one from the Crystallography Open Database"}, "ground_state": {"method": "r²SCAN+U", "program": "dft", "energy_above_hull_meV_per_atom": 4, "magnetic_order": "antiferromagnetic"}, "notes_on_the_results": {"notes": ["Holes, whose edge lies at the zone-boundary point k = (0, 0.5, 0): 23.2 mₑ at 15° from the normal to the bc plane, 80 at 15° from b and 270 at 4° from the normal to the ab plane, with a harmonic mean of 51. Their density-of-states mass, with all bands and valleys, is 16.3 mₑ. At the edge's own wavevector, the next band of its spin lies 0.16 eV lower. Among the states within 0.1 eV of the edge, that vertical distance falls to about 0.03 eV.", "HSE06 puts the valence top at zone-boundary point k = (0.5, −0.5, 0), so the holes' masses may differ from these.", "The gap of these bands, 0.61 eV, is well under HSE06's, 1.28, but HSE06 can overstate the gaps of such compounds, so either may be the nearer."], "on_the_method": {"known_error": "We have no test on magnets or on bands as narrow as its holes', whose masses depend strongly on the functional and the U, and whose real carriers often hop as small polarons."}}, "run_times": {"this_property": ["r²SCAN+U single point with band energies, 5 runs (52 atoms, 80 k-points, spin-polarised): from 13 min (bands at 58 k-points) to 30 min (bands at 267 k-points) on 16 vCPUs, summing to 91 min.", "BoltzTraP2, band interpolation and Boltzmann transport (52 atoms, 24 bands, 392 irreducible k-points): 9 s on 4 vCPUs (AMD EPYC).", "Together these used 24 vCPU-hours."]}}